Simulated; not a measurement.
{"formula": "SrAg2TiS4", "space_group": "I222", "property": "surface energy and band edges", "of": {"face": "(0 0 1)", "termination": "Ag, with 2 S at 0.15 Å beneath it as cut"}, "method": {"name": "r²SCAN on a slab, with HSE06 for the band edges that are marked so", "program": "dft", "known_error": "In our tests on ten faces, ionisation energies were on average 0.4 eV off in HSE06 and 0.8 in r²SCAN, and up to 1.1 and 1.7 too low (MgO), and seven faces' affinities 0.3 and 0.4 eV off on average, and up to 0.9 and 1.2; the surface energy is untested."}, "notes": ["The cut breaks 8.5 Ag–S (2.75 Å) and 8.5 Sr–S (3.18 Å) bonds per nm², for the two new faces together.", "The slab is bare and stoichiometric. A learned potential (PET-OMat) chose its cut and starting positions, from which r²SCAN relaxed it, with its middle held. A reconstruction may have been missed.", "The remaining notes are on the crystal's structure and ground state.", "r²SCAN puts Cu's and Ag's filled d levels too high, so such a compound's gap is typically 0.6 to 1.1 eV too narrow, and can close."], "values": {"surface_energy_J_per_m2": 0.33, "ionisation_energy_eV": 4.81, "electron_affinity_eV": 4.44, "ionisation_energy_hse06_eV": 5.09, "electron_affinity_hse06_eV": 4.07, "gap_at_face_eV": 0.37, "tensile_surface_stress_averaged_over_directions_N_per_m": 1.4, "outer_atoms_move_out_from_slab_middle_A": {"Ag": -0.2}}, "structure": {"cell": {"a": 6.631, "b": 7.078, "c": 7.799}, "sites": [["Ag", "4i", 0, 0, 0.3118], ["Sr", "2b", 0.5, 0, 0], ["Ti", "2d", 0, 0.5, 0], ["S", "8k", 0.1899, 0.3065, 0.1687]], "relaxed_in": "r²SCAN", "starting_structure": "a calculated one from the Alexandria database", "slab": {"atoms": 40, "thickness_A": 19.5, "surface_cell": {"a": 6.63, "b": 7.08, "gamma": 90.0}}}, "ground_state": {"method": "r²SCAN", "program": "dft", "energy_above_hull_meV_per_atom": 17, "magnetic_order": "none"}, "run_times": {"this_property": ["The learned potential PET-OMat, first guess at the structure, which DFT may not use (8 atoms): 11 s on 4 vCPUs (Intel Xeon).", "The learned potential PET-OMat, screening and relaxations of candidate slabs, 3 runs (at most 128 atoms): from 45 s (1 face) to 5.8 min (12 faces) on 16 vCPUs, summing to 7.8 min.", "r²SCAN relaxation in a fixed cell, 6 runs (cell with vacuum): from 27 s (24 atoms, 12 k-points, 6 steps) to 84 s (64 atoms, 12 k-points, 6 steps) on 16 vCPUs (AMD EPYC), summing to 4.7 min.", "r²SCAN single point, 7 runs: from 11 s (8 atoms, 200 k-points) to 29 s (24 atoms, 20 k-points, cell with vacuum) on 4 vCPUs (AMD EPYC), summing to 2.2 min.", "r²SCAN single point, 4 runs (cell with vacuum): from 30 s (40 atoms, 20 k-points) to 63 s (64 atoms, 15 k-points) on 16 vCPUs (AMD EPYC), summing to 2.6 min.", "r²SCAN single point with band energies, 3 runs (cell with vacuum): from 41 s (40 atoms, 20 k-points, bands at 16 k-points) to 91 s (64 atoms, 15 k-points, bands at 14 k-points) on 16 vCPUs (AMD EPYC), summing to 2.9 min.", "r²SCAN single point with band energies, 2 runs (8 atoms, bands at 1 k-point): 6 s (108 k-points) and 7 s (96 k-points) on 4 vCPUs (AMD EPYC).", "HSE06 single point, 3 runs: from 14 s (8 atoms, 96 k-points) to 48 s (24 atoms, 9 k-points, cell with vacuum) on 16 vCPUs (AMD EPYC), summing to 1.8 min.", "Together these used 5.5 vCPU-hours.", "These runs were for 3 cuts of its faces together."]}}